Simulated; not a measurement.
{"formula": "Fe3NiAl4", "space_group": "P2/m", "property": "magnetocrystalline anisotropy and orbital moments", "method": {"name": "r²SCAN with spin–orbit coupling, in the projected form, by second variation, summed by tetrahedra, without the spins' canting", "program": "dft", "known_error": "On 20 ferromagnetic metals in our tests, given their measured structures and orders, it had the measured easy direction for 16 and the anisotropy constant within a factor of two for 10, but another order can reverse its sign. r²SCAN has no unique form for spins that can tilt. On 60 random magnets with small cells, in the DFT code but with smearing, older PAW data and coarser k-meshes, the spin–orbit part in its multicollinear form, which we trust less, differed from the projected form's by a median of 21%, and had the other sign for 6."}, "notes": ["These values belong to the calculated collinear order, which may well not be the real one, and another order would have others.", "The remaining notes are on the crystal's structure and ground state.", "r²SCAN puts the magnetic metals Cr, Fe and Co too low in energy beside many of their compounds, so one that has been made can seem unstable, most of all where that element is among its competing phases.", "r²SCAN can give a metal moments that are too large, or that the real one lacks, and can choose the wrong order."], "caution": "Some of these results are doubtful; see the notes after them.", "values": {"anisotropy_constant_MJ_per_m3": 0.048, "anisotropy_energy_meV_per_magnetic_atom": 0.0098, "easy_axis": "[1 0 −0.16]", "hard_axis": "[0.77 0 1]", "direction_is_clear_of_the_k_point_error": true, "orbital_moments_μB": {"spins along [1 0 −0.16]": {"Ni": 0.007, "Fe1": 0.057, "Fe2": 0.048}, "spins along b": {"Ni": 0.007, "Fe1": 0.064, "Fe2": 0.046}}}, "structure": {"cell": {"a": 4.071, "b": 2.973, "c": 8.141, "beta": 93.99}, "sites": [["Fe", "1a", 0, 0, 0], ["Fe", "2m", 0.4638, 0, 0.2447], ["Ni", "1c", 0, 0, 0.5], ["Al", "1e", 0.5, 0.5, 0], ["Al", "1h", 0.5, 0.5, 0.5], ["Al", "2n", 0.0289, 0.5, 0.7433]], "relaxed_in": "r²SCAN", "starting_structure": "a guess, made by putting other elements into a known structure and scaling its cell"}, "ground_state": {"method": "r²SCAN", "program": "dft", "energy_above_hull_meV_per_atom": 37, "magnetic_order": "antiferromagnetic"}, "notes_on_the_results": {"notes": ["In the calculated order, spins are parallel out to 2.65 Å, and opposed in all of the Fe1–Fe1 pairs at 2.97 Å and in all of the Fe2–Fe2 pairs at 2.97 Å. An element's sites are numbered as they come in the structure. The real crystal's pattern can be another.", "Spin–orbit coupling is added to the collinear state by second variation. In r²SCAN the spin moments within atomic spheres are Ni ±0.08, Fe1 ±2.24, Fe2 ±2.11 μB.", "The easiest direction is [1 0 −0.16]. Spins along b cost 0.0098 meV per magnetic atom more, and along [0.77 0 1], the hardest, 0.0286. The barrier between the first two is K = 0.048 MJ/m³, to within about 0.009 from the k-points and how they are summed.", "In meV per magnetic atom, the energy along b less that along [1 0 −0.16] is made of −0.0034 from spin–orbit coupling in second variation with smearing, +0.0017 from removing the smearing and +0.0115 from the dipolar fields between the atoms (without a sample's shape). Half the change in each element's spin–orbit energy is Ni −0.0066, Fe +0.0028, Al +0.0007. That splits what two elements cause together equally between them, and would add up to the first part if second order were exact.", "Orbital moments are means over a site's atoms, projected on orthogonalised (Löwdin) atomic orbitals, in second variation, and positive where parallel to the atom's spin.", "The elements' parts nearly cancel, so second variation may be far off a self-consistent result.", "The dipolar part is summed over the spin density of the run without spin–orbit coupling. It leaves out each atom's field on itself, taking an atom to be all the points that lie nearest to it. With touching spheres as the atoms, it would be +0.0105 meV per magnetic atom, in place of +0.0115.", "In its projected form, r²SCAN sees the spin density only along the direction that is being tested, so a tilt of the spins away from that direction has no exchange field. Symmetry lets the spins cant when they lie along some of these directions. The projected form leaves out the energy of that canting, which can exceed the whole anisotropy, and reverse its sign.", "The finest k-mesh has 1,920 points. The directions' energies are summed on it by tetrahedra, which have no smearing but converge more slowly with the k-mesh. The density, the spin and orbital moments and the elements' shares have a Gaussian smearing of 0.1 eV. The PAW data and the cutoff, of 561 eV, are the defaults of the DFT code.", "The anisotropy is for 0 K, and includes the dipolar energy. We haven't tested the orbital moments against measurements. The anisotropy belongs to the distorted crystal, and can be quite different in space group Pmmm, with which the relaxation began.", "The remaining notes are on the crystal's structure and ground state.", "The crystal's relaxation began in space group Pmmm with 8 atoms in the primitive cell, and didn't keep that symmetry.", "Another structure of this formula, one from Alexandria in space group P4/mmm, lies 10 meV per atom below the crystal."]}, "run_times": {"this_property": ["r²SCAN single point (16 atoms, 240 k-points, spin-polarised): 38 s on 8 vCPUs (Intel Xeon).", "NumPy and SciPy, dipolar sum over the spin density: 8 s on 8 vCPUs (Intel Xeon).", "r²SCAN single point with force-theorem magnetic anisotropy, continued from the converged state (16 atoms, 240 k-points, 1,920-point k-mesh for the non-self-consistent bands, spin-polarised): 5.9 min on 8 vCPUs (Intel Xeon).", "Together these used 53 vCPU-minutes."]}}